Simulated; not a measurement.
{"formula": "Y3Mg3Rh2Ir", "space_group": "P-62m", "property": "optical response and colour of a metal", "method": {"name": "r²SCAN", "program": "dft", "known_error": "In our tests on 21 metals, its reflectance near 633 nm missed the measured one by 4 percentage points in the median, but by 19 to 28 in copper, TiN and AuAl₂, and in an earlier test by 38 in VN."}, "notes": ["The spectrum is that of independent particles, without local fields or spin–orbit coupling. The free electrons' damping isn't calculated, but taken as 0.1 eV. The transitions between bands are smeared by 0.1 eV, and their lifetimes, which would smooth peaks and dips, are left out.", "A reflectance is a flat surface's at normal incidence, and the colour is that of its mirror reflection in daylight. They and ε are means over polarisations. The film is free-standing and has that mean ε, and the sunlight is AM1.5G. The sphere is far smaller than the wavelength, and a value for a range is a mean over photon energy. The dip is the lowest clear local minimum from 390 to 750 nm, and its place is only rough.", "The lowest plasmon is taken as the first energy at which ε₁ rises through zero with an ε₂ under 2, or under 5 if that zero is sharp. The strongest peak of energy loss can lie far higher. Over 8 eV ε₁ often grazes zero, so the plasmon can be many eV wide, and another zero could have counted. Its energy hasn't been tested against measurement."], "structure": {"cell": {"a": 7.248, "c": 4.066}, "sites": [["Y", "3f", 0.409, 0, 0], ["Mg", "3g", 0.7571, 0, 0.5], ["Rh", "2d", "1/3", "2/3", 0.5], ["Ir", "1a", 0, 0, 0]], "relaxed_in": "r²SCAN", "starting_structure": "a calculated one from the Open Quantum Materials Database"}, "values": {"unscreened_plasma_energy_of_free_electrons_eV": 3.24, "polarisation_of_plasmon_and_onset": "none, as they are those of the mean ε", "lowest_plasmon_eV": 11.84, "interband_onset_eV": null, "reflectance_percent": {"450 nm": 54, "550 nm": 56, "633 nm": 59, "650 nm": 60}, "permittivity_at_633_nm": {"ε1": -4.0, "ε2": 21}, "dip_in_reflectance": {"wavelength_nm": 400, "reflectance_percent": 54}, "interband_ε2": {"0.5 eV": 43, "0.75 eV": 46, "1 eV": 44, "1.25 eV": 41, "1.5 eV": 27, "2 eV": 20, "3 eV": 13, "5 eV": 5.5}, "plasmonic_quality_−ε1/ε2_at_633_nm": 0.19, "colour_CIELAB": {"L*": 80, "a*": 0, "b*": 2, "C*": 2}, "sunlight_absorbed_by_an_opaque_piece_percent": 39, "daylight_through_a_10_nm_film_percent": 22, "width_of_hyperbolic_range_eV": 0.0, "absorption_of_a_small_sphere_in_water_um2_per_um3": {"400 to 700 nm": 16, "700 to 1350 nm": 4.5}, "mean_interband_ε2_from_800_to_2500_nm": 41}, "ground_state": {"method": "r²SCAN", "program": "dft", "energy_above_hull_meV_per_atom": 13, "magnetic_order": "none"}, "notes_on_the_results": {"notes": ["The free electrons' plasma energy is 3.24 eV (3.2 across c and 3.3 along c). The mean ε₁ first rises through zero at 0.51 eV, but with an ε₂ of 51 that is too damped to count as a plasmon. The lowest zero that is sharp, or has little loss, is the plasmon at 11.84 eV.", "The mean ε₂ of the transitions between bands is already over 1 at 0.3 eV, the lowest energy that is looked at, so no onset is given. A clear window, in which it stays under 1 just above the plasmon, is looked for only where the plasmon lies under 5 eV.", "At 633 nm, by axis, ε is −6.6 + 18i across c and 1.2 + 26i along c. Depending on the polarisation, it reflects 60% across c and 57% along c, a contrast of 3 points.", "The absorption of a small sphere of it in water has no strong, clear peak between 0.5 and 5 eV, but rises to 98 μm² per μm³ by 5 eV. The sphere's plasmon needs ε₁ near −3.5 and a small ε₂.", "From 1.45 eV to 2.14 eV, ε₁ is negative for one polarisation and positive for another, and that is the widest of several such stretches. But to count as hyperbolic it has to be larger in size than ε₂ in both, and no such range is 0.05 eV wide. Within that stretch it comes nearest at 1.60 eV, where ε is −10 + 24i across c and 5.8 + 25i along c."]}, "run_times": {"this_property": ["r²SCAN single point with independent-particle optics (9 atoms, 396 k-points, 143 bands, k·p interpolation between the k-points): 1.7 min on 4 vCPUs (AMD EPYC)."]}}